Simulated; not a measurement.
{"formula": "Lu2Ni17", "space_group": "P6_3/mmc", "property": "magnetic ground state among collinear orders", "method": {"name": "r²SCAN", "program": "dft", "known_error": "On metals of V to Ni other than oxides and halides in our tests, it told rightly whether a magnet has a net moment or is an antiferromagnet in 82 of 96, made strong magnets' net moments 14% too large on average, and gave moments to 13 of 22 that have no magnetic order. Its competing phases and elements may have used any of our builds. Put on one zero, their energies agreed within 0.13 meV per atom in nine of ten, but about one magnetic run in fifty ended in another state."}, "notes": ["The moments are spins alone, and a site's is that within a sphere whose radius is about 0.4 of its atom's shortest bond.", "A label such as Lu1 counts that element's sites, in the structure's order.", "Moments that are too large can reverse the polarisation's sign, as they do in iron.", "In our tests r²SCAN made most magnetic metals' net moments too large, a few by over half. A weak moment can be several times too large, and even a large one may not be real."], "caution": "Some of these results are doubtful; see the notes after them.", "structure": {"cell": {"a": 8.172, "c": 7.901}, "sites": [["Lu", "2b", 0, 0, 0.25], ["Lu", "2c", "1/3", "2/3", 0.25], ["Ni", "4f", "1/3", "2/3", 0.6019], ["Ni", "6g", 0.5, 0, 0], ["Ni", "12j", 0.3708, 0.0434, 0.25], ["Ni", "12k", 0.1653, 0.3306, 0.022]], "relaxed_in": "r²SCAN", "starting_structure": "a calculated one from the Materials Project"}, "values": {"magnetic_order": "ferromagnetic", "kind_of_order_is_decided_in_this_method": true, "net_moment_μB_per_formula_unit": 9.0, "magnetisation_T": 0.46, "site_moments_μB": {"Lu1": -0.08, "Lu2": -0.07, "Ni1": 0.6, "Ni2": 0.62, "Ni3": 0.64, "Ni4": 0.59}, "spin_polarisation_at_fermi_level_percent": -68, "list_of_orders": [{"order": "parallel spins", "energy_meV_per_magnetic_atom": 0}, {"order": "spins opposed in none of the Ni3–Ni3 pairs at 2.32 Å and half of the Ni1–Ni1 pairs at 2.34 Å", "energy_meV_per_magnetic_atom": 19.5}, {"order": "spins opposed in all of the Ni3–Ni3 pairs at 2.32 Å and all of the Ni1–Ni1 pairs at 2.34 Å (0.4 μB on Ni)", "energy_meV_per_magnetic_atom": 40}]}, "measured": ["Measured: saturation moment per atom 0.263 μB (possible nickel contamination, not corrected)."], "ground_state": {"method": "r²SCAN", "program": "dft", "energy_above_hull_meV_per_atom": 11}, "notes_on_the_results": {"notes": ["By their coarse meshes of k-points, the list's energies can be several meV off.", "The polarisation is averaged over about 0.1 eV, and is negative since it favours the minority spin.", "This is the lowest state found from 17 collinear starts. The list's distances and energies, per Ni, are from rougher runs with fewer k-points, on the structure relaxed from parallel spins. With the two compared states relaxed and with the full k-points, the best other state lies 18.2 meV per Ni higher. The list leaves out the state without moments, which lies at +54."]}}